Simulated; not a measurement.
{"formula": "ZnInGaO4", "crystal": "ordered InGaZnO4", "space_group": "R3m", "property": "how much a point defect lowers the lattice thermal conductivity", "of": {"defect": "Pb on Zn's site", "site": "3a (0, 0, -0.0004)", "charge": 2, "unpaired_electrons": 0, "guest's_distance_from_that_site_in_r²SCAN_Å": 0.02, "masses_amu": {"Pb": 207.2, "Zn": 65.4}, "1e20_per_cm3_as_percent_of_the_atoms": 0.12}, "series": ["Defects on Zn's site in ordered InGaZnO4, at a charge of +2, as scatterers of heat", "Pb on Zn's site in ordered InGaZnO4, at each charge, as a scatterer of heat", "Pb on Zn's site in different crystals, at a charge of +2, as a scatterer of heat"], "method": {"programs": "VASP 6.6.1 for the forces, phono3py 4.13 for three-phonon scattering and the Boltzmann equation, FourPhonon 1.3 for four-phonon scattering, and our own scripts for the sum over the three lowest branches, isotope scattering (by Tamura's formula), relaxations, force constants and T-matrix", "steps": ["The defect's spin and starting structure were taken from a separate search of ours in VASP, among several structures. By that search's energies in r²SCAN, set against HSE06's band edges, this is its stable charge for Fermi levels from 0 to 1.91 eV above the valence-band top, in a gap of 3.03 eV.", "It was relaxed in r²SCAN in supercells of 63 and 175 sites, and from r²SCAN's structure in HSE06 and in PBEsol in 63, each at that method's own lattice constants, in a uniform background charge. Its distances and stretching constants are given for the large supercell in r²SCAN, and for the small one in the other two.", "In each of those, force constants were calculated for the guest and its first neighbours, and for any far-moved or spin-bearing atoms and their neighbours, by moves of ±0.02 Å, with symmetry used for equivalent atoms. In r²SCAN's small supercell that was done for the nearest 15 atoms, out to about the second neighbours, and every method takes the outer ones' part from there. HSE06 and PBEsol take the change from the small supercell to the large one from r²SCAN. Further out, to about 9 Å, the change in the force constants comes from the defect's strain and the pure crystal's third-order constants.", "Each phonon's rate of scattering is the T-matrix's, which holds to all orders for one defect in an endless crystal (after Mingo and others, 2010). It's averaged over the defect's orientations, multiplied by the concentration, and added to the phonon's other rates. A rate that is given for a frequency is a weighted mean over the phonons within about 12% of it, each scaled to it as the fourth power (or within about 20% and as the square, for the pure crystal's). So near a sharp resonance it can be far from the rate at that very frequency. Mass and bonds interfere, so their separate parts don't add up to the whole. A resonance here is a frequency at which one scattering channel's phase shift rises through an odd multiple of π/2, where that channel scatters as strongly as it can. It may be sharp or very broad, and is counted only if the shift goes on by at least 0.1π before it falls back. The shifts are found with the crystal's spectrum smoothed over about 0.2% of its highest frequency, so a resonance that needs a sharper feature of that spectrum, such as a flat band's edge, isn't counted. In 200 tests on coarser grids of frequencies and wavevectors, 96% gave the same result within 3%. In the others the lowest resonance moved by up to 60%, or was found on only one grid.", "The pure crystal was relaxed in each method, at 0 K and with no thermal expansion. HSE06's was relaxed in r²SCAN with the hybrid's change in the forces and stress added, as found in a supercell of 63 atoms.", "Its harmonic force constants come from moving each atom by ±0.02 Å, in r²SCAN in a supercell of 224 atoms. HSE06's and PBEsol's are those, plus the method's own difference from r²SCAN in 63 atoms. Each supercell has one k-point, away from Γ, and a cutoff of 420 eV. The dipoles' long-range part has VASP's Born charges in PBEsol, and the electronic permittivity in r²SCAN from our DFT code. It's multiplied by 1.07 in HSE06 and 0.89 in PBEsol, as fitted to their distant force constants.", "Its third- and fourth-order constants were fitted to the forces in small, randomly shaken supercells, in r²SCAN and in PBEsol. HSE06 has no fit of its own. It takes r²SCAN's, with the third order multiplied by 0.97, the ratio of the two methods' cubic forces in one shaken supercell.", "The conductivity is the lattice's alone, with three-phonon, four-phonon and natural isotope scattering, and is a mean over directions unless one is named. Relaxation times were summed over a mesh of 4,761 wavevectors, except in the three lowest branches, which our own script summed over 6,000 distinct ones that crowd towards Γ. There the three- and four-phonon rates are interpolated, with the three-phonon ones near Γ calculated on meshes two and four times as fine. For longer waves than were calculated, both are taken to fall as the square of the frequency. What the full solution of the Boltzmann equation adds to the relaxation times' result was taken from a mesh of 729 wavevectors, and the tunnelling between branches was added."], "known_error": "This method missed our pass mark against measurements at 300 K. For 11 impurities that give few free carriers, r²SCAN's added thermal resistivity is typically off by a factor of 1.6, either way, where the mark was 1.5. The worst three are off by 2.5 to 3, and the conductivity itself typically by 22%. Of 21 pairs of their samples that differ clearly, 15 are in the right order. A twelfth impurity gave no result. No oxide is in that check. It's much worse for dopants that give free carriers. For five in Si, 3C-SiC and GaN, the measured added resistivity is typically four times r²SCAN's, and can be far more, probably because the carriers' own scattering is left out. So these values aren't those of a crystal with that many free carriers. The change in the force constants is cut off beyond the nearest atoms, in every method alike. Against r²SCAN's own forces for a frozen sound wave, on ten dopants, that put the bonds' part of the scattering off by about 10% in the middle of the acoustic band, and by a typical factor of 1.5 (2.7 at worst) at the lowest frequencies tested, either way. Against published calculations of 12 defects, r²SCAN's added resistivity is within 40% for nine. For three shallow dopants it's about two to four times smaller than theirs, which we haven't explained."}, "results": {"r²SCAN": {"mean_conductivity_at_300_K_without_free_carriers_W_per_m_K": {"pure": 24.6, "1e17 per cm³": 24.6, "1e18 per cm³": 24.4, "1e19 per cm³": 22.9, "1e20 per cm³": 17.2, "1e21 per cm³": 9.14}, "defects_per_cm3_that_lower_it_by": {"a tenth": 1.6e+19, "half": 3.9e+20}, "with_1e20_defects_per_cm3": {"fall_at_300_K_percent": 30, "added_thermal_resistivity_at_300_K_m_K_per_kW": 18, "conductivity_at_300_K_with_part_of_the_scattering_W_per_m_K": {"the change of mass alone": 18.6, "the change of the bonds alone": 21.7}, "other_conductivities_W_per_m_K": {"across c, at 300 K": {"pure": 27.8, "with_defects": 18.9}, "along c, at 300 K": {"pure": 18.2, "with_defects": 13.8}, "at 200 K": {"pure": 43.5, "with_defects": 26.4}, "at 400 K": {"pure": 17.2, "with_defects": 13.0}, "at 600 K": {"pure": 10.6, "with_defects": 8.68}, "with boundaries that limit free paths to 20 nm, at 300 K": {"pure": 5.76, "with_defects": 4.67}, "with boundaries that limit free paths to 100 nm, at 300 K": {"pure": 10.4, "with_defects": 7.22}, "with boundaries that limit free paths to 1000 nm, at 300 K": {"pure": 17.0, "with_defects": 10.8}}, "below_which_half_of_the_heat_is_carried_by_relaxation_times_at_300_K": {"frequency_THz": {"pure": 1.7}, "free_path_nm": {"pure": 180}}, "mean_scattering_rates_of_phonons_at_300_K_per_ns": {"0.5 THz": {"by_the_defects": 0.054, "by_their_mass_alone": 0.027, "by_their_bonds_alone": 0.022, "in_the_pure_crystal": 1.8}, "1 THz": {"by_the_defects": 1.3, "by_their_mass_alone": 0.61, "by_their_bonds_alone": 0.34, "in_the_pure_crystal": 8.0}, "1.5 THz": {"by_the_defects": 19, "by_their_mass_alone": 6.5, "by_their_bonds_alone": 2.6, "in_the_pure_crystal": 21}, "2 THz": {"by_the_defects": 150, "by_their_mass_alone": 86, "by_their_bonds_alone": 7.7, "in_the_pure_crystal": 37}, "3 THz": {"by_the_defects": 69, "by_their_mass_alone": 42, "by_their_bonds_alone": 53, "in_the_pure_crystal": 130}, "4 THz": {"by_the_defects": 70, "by_their_mass_alone": 44, "by_their_bonds_alone": 34, "in_the_pure_crystal": 170}}}, "lowest_resonance": {"frequency_THz": 2.1}, "the_guest's_neighbours": [{"to": "4 O", "distance_Å": 2.08, "stretching_constant_eV_per_Å2": 12.2}, {"to": "1 O", "distance_Å": 2.37, "stretching_constant_eV_per_Å2": 1.6}], "Zn's_neighbours_in_the_pure_crystal": [{"to": "1 O", "distance_Å": 1.97, "stretching_constant_eV_per_Å2": 5.5}, {"to": "3 O", "distance_Å": 2.0, "stretching_constant_eV_per_Å2": 4.9}, {"to": "1 O", "distance_Å": 2.52, "stretching_constant_eV_per_Å2": -0.7}], "principal_stiffnesses_against_moving_that_atom_alone_eV_per_Å2": {"Pb": [22.8, 22.8, 24.8], "Zn in the pure crystal": [10.4, 10.4, 11.0]}}, "HSE06": {"mean_conductivity_at_300_K_without_free_carriers_W_per_m_K": {"pure": 25.5, "1e17 per cm³": 25.5, "1e18 per cm³": 25.3, "1e19 per cm³": 23.8, "1e20 per cm³": 18.0, "1e21 per cm³": 9.83}, "defects_per_cm3_that_lower_it_by": {"a tenth": 1.7e+19, "half": 4.3e+20}, "with_1e20_defects_per_cm3": {"fall_at_300_K_percent": 29, "added_thermal_resistivity_at_300_K_m_K_per_kW": 16, "conductivity_at_300_K_with_part_of_the_scattering_W_per_m_K": {"the change of mass alone": 19.2, "the change of the bonds alone": 22.6}, "other_conductivities_W_per_m_K": {"across c, at 300 K": {"pure": 28.7, "with_defects": 19.7}, "along c, at 300 K": {"pure": 19.1, "with_defects": 14.7}, "at 200 K": {"pure": 44.8, "with_defects": 27.7}, "at 400 K": {"pure": 17.8, "with_defects": 13.5}, "at 600 K": {"pure": 11.0, "with_defects": 9.06}, "with boundaries that limit free paths to 20 nm, at 300 K": {"pure": 5.88, "with_defects": 4.76}, "with boundaries that limit free paths to 100 nm, at 300 K": {"pure": 10.7, "with_defects": 7.41}, "with boundaries that limit free paths to 1000 nm, at 300 K": {"pure": 17.4, "with_defects": 11.2}}, "below_which_half_of_the_heat_is_carried_by_relaxation_times_at_300_K": {"frequency_THz": {"pure": 1.7}, "free_path_nm": {"pure": 180}}, "mean_scattering_rates_of_phonons_at_300_K_per_ns": {"0.5 THz": {"by_the_defects": 0.045, "by_their_mass_alone": 0.025, "by_their_bonds_alone": 0.017, "in_the_pure_crystal": 1.7}, "1 THz": {"by_the_defects": 1.0, "by_their_mass_alone": 0.55, "by_their_bonds_alone": 0.27, "in_the_pure_crystal": 8.2}, "1.5 THz": {"by_the_defects": 12, "by_their_mass_alone": 5.4, "by_their_bonds_alone": 1.9, "in_the_pure_crystal": 20}, "2 THz": {"by_the_defects": 100, "by_their_mass_alone": 64, "by_their_bonds_alone": 7.0, "in_the_pure_crystal": 35}, "3 THz": {"by_the_defects": 71, "by_their_mass_alone": 38, "by_their_bonds_alone": 49, "in_the_pure_crystal": 120}, "4 THz": {"by_the_defects": 72, "by_their_mass_alone": 46, "by_their_bonds_alone": 32, "in_the_pure_crystal": 170}}}, "lowest_resonance": {"frequency_THz": 2.2}, "the_guest's_neighbours": [{"to": "3 O", "distance_Å": 2.06, "stretching_constant_eV_per_Å2": 13.4}, {"to": "1 O", "distance_Å": 2.06, "stretching_constant_eV_per_Å2": 12.7}, {"to": "1 O", "distance_Å": 2.36, "stretching_constant_eV_per_Å2": 1.3}], "Zn's_neighbours_in_the_pure_crystal": [{"to": "1 O", "distance_Å": 1.98, "stretching_constant_eV_per_Å2": 5.2}, {"to": "3 O", "distance_Å": 2.0, "stretching_constant_eV_per_Å2": 4.9}, {"to": "1 O", "distance_Å": 2.54, "stretching_constant_eV_per_Å2": -0.8}], "principal_stiffnesses_against_moving_that_atom_alone_eV_per_Å2": {"Pb": [25.0, 25.1, 25.2], "Zn in the pure crystal": [10.7, 10.7, 10.9]}}, "PBEsol": {"mean_conductivity_at_300_K_without_free_carriers_W_per_m_K": {"pure": 23.3, "1e17 per cm³": 23.3, "1e18 per cm³": 23.1, "1e19 per cm³": 21.7, "1e20 per cm³": 16.5, "1e21 per cm³": 8.86}, "defects_per_cm3_that_lower_it_by": {"a tenth": 1.7e+19, "half": 4.2e+20}, "with_1e20_defects_per_cm3": {"fall_at_300_K_percent": 29, "added_thermal_resistivity_at_300_K_m_K_per_kW": 18, "conductivity_at_300_K_with_part_of_the_scattering_W_per_m_K": {"the change of mass alone": 17.8, "the change of the bonds alone": 20.6}, "other_conductivities_W_per_m_K": {"across c, at 300 K": {"pure": 26.2, "with_defects": 18.0}, "along c, at 300 K": {"pure": 17.5, "with_defects": 13.4}, "at 200 K": {"pure": 41.0, "with_defects": 25.4}, "at 400 K": {"pure": 16.3, "with_defects": 12.4}, "at 600 K": {"pure": 10.2, "with_defects": 8.39}, "with boundaries that limit free paths to 20 nm, at 300 K": {"pure": 5.48, "with_defects": 4.46}, "with boundaries that limit free paths to 100 nm, at 300 K": {"pure": 9.81, "with_defects": 6.9}, "with boundaries that limit free paths to 1000 nm, at 300 K": {"pure": 16.0, "with_defects": 10.4}}, "below_which_half_of_the_heat_is_carried_by_relaxation_times_at_300_K": {"frequency_THz": {"pure": 1.6}, "free_path_nm": {"pure": 190}}, "mean_scattering_rates_of_phonons_at_300_K_per_ns": {"0.5 THz": {"by_the_defects": 0.057, "by_their_mass_alone": 0.03, "by_their_bonds_alone": 0.023, "in_the_pure_crystal": 1.9}, "1 THz": {"by_the_defects": 1.4, "by_their_mass_alone": 0.69, "by_their_bonds_alone": 0.36, "in_the_pure_crystal": 8.4}, "1.5 THz": {"by_the_defects": 21, "by_their_mass_alone": 7.5, "by_their_bonds_alone": 2.6, "in_the_pure_crystal": 22}, "2 THz": {"by_the_defects": 150, "by_their_mass_alone": 110, "by_their_bonds_alone": 8.8, "in_the_pure_crystal": 40}, "3 THz": {"by_the_defects": 69, "by_their_mass_alone": 52, "by_their_bonds_alone": 49, "in_the_pure_crystal": 120}, "4 THz": {"by_the_defects": 62, "by_their_mass_alone": 35, "by_their_bonds_alone": 35, "in_the_pure_crystal": 190}}}, "lowest_resonance": {"frequency_THz": 2.1}, "the_guest's_neighbours": [{"to": "2 O", "distance_Å": 2.08, "stretching_constant_eV_per_Å2": 11.6}, {"to": "2 O", "distance_Å": 2.09, "stretching_constant_eV_per_Å2": 11.3}, {"to": "1 O", "distance_Å": 2.35, "stretching_constant_eV_per_Å2": 1.9}], "Zn's_neighbours_in_the_pure_crystal": [{"to": "1 O", "distance_Å": 1.97, "stretching_constant_eV_per_Å2": 5.4}, {"to": "3 O", "distance_Å": 2.0, "stretching_constant_eV_per_Å2": 4.7}, {"to": "1 O", "distance_Å": 2.52, "stretching_constant_eV_per_Å2": -0.7}], "principal_stiffnesses_against_moving_that_atom_alone_eV_per_Å2": {"Pb": [21.4, 21.5, 23.5], "Zn in the pure crystal": [10.0, 10.0, 10.5]}}}, "agreement": "At 300 K, 1e20 of these defects per cm³ lower the mean conductivity by 30% in r²SCAN, 29% in HSE06 and 29% in PBEsol. So the methods agree closely on the added resistivity, whose largest value is 1.09 times the smallest. Beside that of the Zn that it replaces, the guest's mean stiffness is 121% higher in r²SCAN, 133% higher in HSE06 and 118% higher in PBEsol. In every method the change of mass alone scatters more than that of the bonds. The lowest resonance is at 2.1 THz in r²SCAN, 2.2 THz in HSE06 and 2.1 THz in PBEsol.", "structure": {"host": {"cell_in_Å": {"r²SCAN": {"a": 3.317, "c": 25.809}, "HSE06": {"a": 3.313, "c": 25.837}, "PBEsol": {"a": 3.317, "c": 25.791}}, "sites_in_r²SCAN": [["Zn", "3a", 0.0, 0.0, -0.0004], ["In", "3a", 0.0, 0.0, 0.2153], ["Ga", "3a", 0.0, 0.0, 0.4313], ["O", "3a", 0.0, 0.0, 0.0973], ["O", "3a", 0.0, 0.0, 0.3548], ["O", "3a", 0.0, 0.0, 0.507], ["O", "3a", 0.0, 0.0, 0.9232]], "starting_structure": "a calculated one from the Materials Project"}, "the_guest's_place_in_r²SCAN_as_fractions_of_the_cell": [0.0, 0.0, 0.0], "nearby_atoms_in_r²SCAN_in_Å_from_the_guest_with_x_along_a_and_y_in_the_plane_of_a_and_b": [["Pb", 0.0, 0.0, 0.0], ["O", 0.0, 0.0, -2.07], ["O", -1.75, -1.01, 0.53], ["O", 0.0, 2.02, 0.53], ["O", 1.75, -1.01, 0.53], ["O", 0.0, 0.0, 2.37], ["Ga", -1.7, -0.98, 2.61], ["Ga", 0.0, 1.96, 2.61], ["Ga", 1.7, -0.98, 2.61], ["Zn", 1.7, -2.99, -0.06], ["Zn", 1.74, 2.96, -0.06], ["Zn", -1.74, 2.96, -0.06], ["Zn", 3.44, 0.02, -0.06], ["Zn", -3.44, 0.02, -0.06], ["Zn", -1.7, -2.99, -0.06]]}, "notes": {"on all the methods": ["These values are for this defect alone, spread at random, with no clusters or precipitates. The higher concentrations may be far more than the crystal can dissolve.", "A charged defect comes with free carriers or with other defects that balance its charge, and their own scattering is left out, as is any heat that carriers conduct. For a shallow dopant, the free carriers can scatter more than the dopant does.", "The charge's pull on the ions is included only within the supercell. In 16 tests in r²SCAN, carrying it on to 11 Å by Coulomb's law typically raised the added resistivity by about 10% (from −4 to +21%), so it's probably a little low here, unless other charges screen that pull. The rates at the lowest frequencies typically rose by half, and at most nearly threefold, while some others fell. In 56 more tests it moved the lowest resonance by over 10% in about a tenth, and at most by a factor of two.", "In r²SCAN the defect has less symmetry in the small supercell than in the large one. So where HSE06 and PBEsol split neighbours or stiffnesses that are alike in r²SCAN, that's probably their small supercell's doing.", "Spin–orbit coupling is left out.", "In r²SCAN, the added resistivity at 1e20 per cm³ changes by 0.1% without the finest mesh of wavevectors, by relaxation times, and by 0.65% if the second neighbours' own force constants come from the strain alone.", "The real material's atoms are disordered, which scatters phonons strongly. This ordered model conducts much better, so a defect lowers its conductivity by a larger share.", "The pure crystal's own force constants and scattering rates were calculated once beforehand, in 1,491 core-hours, which the runs below leave out.", "VASP prints its BRMIX warning once in a charged cell's first, rough run, since that starts from neutral atoms' density. That one is harmless."]}, "run_times": ["r²SCAN relaxation in VASP (63 atoms): 749 s on 16 vCPUs (AMD EPYC).", "r²SCAN force constants in VASP, 2 runs (63 atoms): 4,194 to 4,722 s each on 16 vCPUs (AMD EPYC, Intel Xeon).", "the change in the force constants, and the supercell's stability, 4 runs: 1 to 2 s each on 4 vCPUs (AMD EPYC, Intel Xeon).", "r²SCAN relaxation in VASP, 2 runs (175 atoms): 815 to 1,725 s each on 32 vCPUs (AMD EPYC, Intel Xeon).", "r²SCAN force constants in VASP, 4 runs (175 atoms): 2,276 to 3,387 s each on 32 vCPUs (AMD EPYC, Intel Xeon).", "the T-matrix, and the Boltzmann equation in phono3py, 3 runs: 261 to 269 s each on 16 vCPUs (AMD EPYC, Intel Xeon).", "the scattering's phase shifts, for any resonances, 3 runs: 54 to 57 s each on 16 vCPUs (AMD EPYC).", "HSE06 relaxation in VASP (63 atoms): 1,186 s on 16 vCPUs (AMD EPYC).", "HSE06 force constants in VASP, 5 runs (63 atoms): 1,729 to 4,014 s each on 16 vCPUs (AMD EPYC, Intel Xeon).", "PBEsol relaxation in VASP (63 atoms): 182 s on 16 vCPUs (AMD EPYC).", "PBEsol force constants in VASP (63 atoms): 944 s on 16 vCPUs (Intel Xeon)."]}